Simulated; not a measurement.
{"material": "amorphous Hf₀.₈Be₀.₂O₁.₈ on Si", "family": "amorphous insulators on silicon, germanium and other cubic channels", "design": {"channel": "Si", "host": "Hf", "guest": "Be", "share": 0.2, "nitrogen": 0}, "what": "one cell of amorphous Hf₀.₈Be₀.₂O₁.₈", "formula": "Be7Hf28O63", "method": "Quenched from the melt with the learned potential PET-MAD, which also gave the vibrations, and relaxed with its cell in r²SCAN (our DFT code). The gap with vibrations is from one snapshot, so its difference from the gap at rest is noisy. A gap is at Γ. It passes over one filled level for every 20 anions, and up to as many empty ones that are spread over fewer than ten atoms. The optical permittivity is from r²SCAN in VASP.", "check_against_measurements": {"summary": "This method failed its check, against internal photoemission from one group on 12 channels and photoemission from seven groups on silicon. Between channels, a change in the insulator's conduction edge over the channel's valence edge was 0.68 eV off (root mean square), where 0.5 was allowed and predicting no change gives 0.70. A change of insulator was 0.69 eV off for electrons, against 0.64, and 0.87 for holes, against 0.92. Without silica, both were about twice as far off as predicting no change. Against internal photoemission, the conduction edges of insulators other than silica lay 0.5 eV too low on silicon, on average, and 0.5 eV too high on germanium. Barriers for holes were 0.7 eV too high on average, and Al₂O₃'s and HfO₂'s on silicon 0.9 to 2.3 eV too high. Nine of the alloy channels weren't compared, SiGe among them. The channel's gap, which the barrier for electrons subtracts, is unchecked, as are the density, the permittivity and the bonds.", "properties": {}}, "caveats": ["By our own rule, a cell is partly crystallised if its cations' strongest Bragg peak is over half a perfect crystal's. Glassy ones have 0.15 to 0.4 of it, and some lie between.", "The hybrid's gaps of these glasses can miss those of real films by about 2 eV either way. Silica's is 9.9 eV against a measured 8.9 (Afanas'ev and Stesmans, 2000)."], "quench_ps": 14.1, "partly_crystallised": false, "density_g_cm3": 8.144, "optical_permittivity_zz": 3.838, "gap_ev": {"r2scan": 4.568, "hse06": 5.646, "dielectric_dependent_pbe0": 6.504, "dielectric_dependent_pbe0_with_vibrations": 6.338}, "cations": {"Be": {"anions_around": 3.714, "median_bond_angstrom": 1.605}, "Hf": {"anions_around": 6.393, "median_bond_angstrom": 2.101}}, "largest_force_left_ev_angstrom": 0.052, "structure_from_learned_potential": {"lattice_angstrom": [[10.769, 0.0, 0.0], [0.0, 10.769, 0.0], [0.0, 0.0, 10.769]], "sites_fractional": [["O", 0.2252, 0.9082, 0.646], ["Hf", 0.1728, 0.452, 0.3907], ["Be", 0.2603, 0.1705, 0.9704], ["O", 0.269, 0.1661, 0.5995], ["Hf", 0.6677, 0.4993, 0.6816], ["Hf", 0.9622, 0.0209, 0.9479], ["O", 0.9824, 0.9628, 0.3445], ["O", 0.5107, 0.1267, 0.5745], ["Hf", 0.6676, 0.7927, 0.0825], ["O", 0.2015, 0.349, 0.2119], ["O", 0.7395, 0.4623, 0.2939], ["O", 0.1105, 0.6418, 0.4124], ["O", 0.9736, 0.4216, 0.2747], ["O", 0.0089, 0.9006, 0.8096], ["Hf", 0.1505, 0.0174, 0.214], ["Hf", 0.8256, 0.8592, 0.371], ["O", 0.9211, 0.3865, 0.7713], ["O", 0.3376, 0.0605, 0.1951], ["O", 0.9324, 0.1998, 0.9973], ["Be", 0.235, 0.1783, 0.4534], ["O", 0.985, 0.1078, 0.5662], ["Hf", 0.5134, 0.9873, 0.206], ["O", 0.5962, 0.9735, 0.0279], ["O", 0.0469, 0.4736, 0.5517], ["O", 0.0555, 0.678, 0.9235], ["O", 0.1975, 0.0428, 0.3995], ["O", 0.7579, 0.6068, 0.8102], ["O", 0.1474, 0.1374, 0.05], ["O", 0.4318, 0.4738, 0.9221], ["Hf", 0.3084, 0.4388, 0.0881], ["O", 0.6477, 0.3027, 0.0128], ["Hf", 0.8929, 0.1426, 0.3825], ["O", 0.4006, 0.3159, 0.7211], ["Hf", 0.3859, 0.0531, 0.7033], ["O", 0.6581, 0.3467, 0.7831], ["O", 0.0607, 0.9158, 0.0683], ["O", 0.532, 0.1828, 0.2325], ["Hf", 0.0104, 0.2986, 0.601], ["Be", 0.2589, 0.2499, 0.7269], ["O", 0.1475, 0.3376, 0.734], ["O", 0.3125, 0.4442, 0.5022], ["Hf", 0.0886, 0.4932, 0.8151], ["Hf", 0.1664, 0.7538, 0.0585], ["O", 0.7144, 0.906, 0.2295], ["Hf", 0.4427, 0.6454, 0.2313], ["Hf", 0.5958, 0.9592, 0.5244], ["O", 0.9628, 0.8247, 0.5323], ["Hf", 0.664, 0.6063, 0.4059], ["O", 0.6433, 0.6534, 0.2108], ["O", 0.2398, 0.6051, 0.7667], ["Hf", 0.8108, 0.3055, 0.9021], ["Hf", 0.4376, 0.3168, 0.5347], ["O", 0.2691, 0.1371, 0.8309], ["O", 0.0187, 0.16, 0.2411], ["O", 0.7854, 0.2413, 0.2642], ["O", 0.3627, 0.2657, 0.0181], ["Hf", 0.8837, 0.5686, 0.1753], ["Hf", 0.9606, 0.6365, 0.5244], ["O", 0.7298, 0.8312, 0.7678], ["Hf", 0.6578, 0.9879, 0.8541], ["O", 0.2058, 0.8193, 0.2325], ["O", 0.0539, 0.6456, 0.1692], ["Hf", 0.6313, 0.33, 0.1923], ["O", 0.355, 0.2342, 0.3855], ["Be", 0.1579, 0.6828, 0.284], ["O", 0.5151, 0.1138, 0.8352], ["Hf", 0.0881, 0.9645, 0.5234], ["Be", 0.6411, 0.7122, 0.7981], ["O", 0.487, 0.6462, 0.4027], ["Be", 0.3881, 0.1817, 0.2622], ["Hf", 0.8767, 0.7431, 0.8606], ["Hf", 0.1521, 0.7805, 0.7629], ["O", 0.8829, 0.4232, 0.0477], ["O", 0.321, 0.6324, 0.0472], ["O", 0.8584, 0.6727, 0.3446], ["O", 0.8218, 0.6845, 0.0379], ["Hf", 0.4949, 0.2965, 0.882], ["O", 0.7864, 0.5646, 0.552], ["O", 0.9983, 0.658, 0.713], ["Hf", 0.0374, 0.3056, 0.1221], ["O", 0.7599, 0.0256, 0.4523], ["O", 0.2685, 0.5707, 0.2615], ["O", 0.8182, 0.9065, 0.972], ["O", 0.12, 0.2751, 0.4506], ["Be", 0.8451, 0.3692, 0.3403], ["O", 0.866, 0.306, 0.4754], ["O", 0.5191, 0.9182, 0.6953], ["O", 0.2744, 0.8096, 0.897], ["O", 0.4916, 0.9483, 0.3831], ["O", 0.5837, 0.4358, 0.5188], ["O", 0.1404, 0.425, 0.9829], ["O", 0.685, 0.7899, 0.4768], ["Hf", 0.4049, 0.6469, 0.8679], ["O", 0.7913, 0.1163, 0.8386], ["O", 0.48, 0.4538, 0.1855], ["O", 0.5658, 0.7366, 0.9268], ["O", 0.4767, 0.8122, 0.1555], ["O", 0.5373, 0.6259, 0.7235]]}, "structure_after_r2scan": {"lattice_angstrom": [[10.394, -0.17, 0.041], [-0.17, 10.783, -0.109], [0.041, -0.109, 11.044]], "sites_fractional": [["O", 0.2395, 0.9105, 0.6495], ["Hf", 0.1683, 0.4496, 0.385], ["Be", 0.2543, 0.1541, 0.9586], ["O", 0.2403, 0.1573, 0.5926], ["Hf", 0.6842, 0.4988, 0.6925], ["Hf", 0.9886, 0.0197, 0.9653], ["O", 0.9927, 0.9713, 0.3531], ["O", 0.5047, 0.1343, 0.5665], ["Hf", 0.6799, 0.8027, 0.0832], ["O", 0.1819, 0.3463, 0.2036], ["O", 0.7257, 0.4607, 0.3094], ["O", 0.1212, 0.6404, 0.4067], ["O", 0.9674, 0.4379, 0.2873], ["O", 0.0274, 0.9017, 0.8261], ["Hf", 0.157, 0.0017, 0.2173], ["Hf", 0.8315, 0.8651, 0.3757], ["O", 0.9009, 0.3933, 0.7631], ["O", 0.3462, 0.066, 0.201], ["O", 0.9445, 0.2062, 0.9863], ["Be", 0.2279, 0.1825, 0.446], ["O", 0.9781, 0.1143, 0.5718], ["Hf", 0.5218, 0.9917, 0.2068], ["O", 0.5999, 0.9806, 0.0342], ["O", 0.0419, 0.4725, 0.5423], ["O", 0.0574, 0.6717, 0.9202], ["O", 0.2085, 0.0432, 0.3964], ["O", 0.7643, 0.6096, 0.8216], ["O", 0.1631, 0.0771, 0.0356], ["O", 0.4227, 0.4677, 0.9167], ["Hf", 0.2952, 0.4342, 0.0816], ["O", 0.6363, 0.2809, 0.0026], ["Hf", 0.9145, 0.1512, 0.3782], ["O", 0.3907, 0.2939, 0.7155], ["Hf", 0.3839, 0.0618, 0.6975], ["O", 0.6477, 0.3447, 0.7829], ["O", 0.0407, 0.8927, 0.0872], ["O", 0.549, 0.1908, 0.2394], ["Hf", 0.9926, 0.3046, 0.6018], ["Be", 0.2382, 0.2418, 0.7213], ["O", 0.136, 0.3409, 0.7304], ["O", 0.3005, 0.4405, 0.5096], ["Hf", 0.0852, 0.4974, 0.8159], ["Hf", 0.164, 0.7482, 0.0589], ["O", 0.7319, 0.9094, 0.2297], ["Hf", 0.4548, 0.6368, 0.2211], ["Hf", 0.5995, 0.9704, 0.5206], ["O", 0.9796, 0.8336, 0.5349], ["Hf", 0.6639, 0.6071, 0.4214], ["O", 0.6631, 0.6503, 0.205], ["O", 0.2466, 0.6044, 0.7688], ["Hf", 0.7994, 0.2897, 0.8955], ["Hf", 0.4355, 0.3248, 0.5371], ["O", 0.245, 0.1346, 0.8201], ["O", 0.023, 0.1457, 0.2178], ["O", 0.8149, 0.2522, 0.2515], ["O", 0.3433, 0.2613, 0.0107], ["Hf", 0.865, 0.579, 0.1842], ["Hf", 0.9733, 0.6456, 0.5244], ["O", 0.7375, 0.8307, 0.7658], ["Hf", 0.6484, 0.9791, 0.8551], ["O", 0.2158, 0.8134, 0.2294], ["O", 0.054, 0.6389, 0.169], ["Hf", 0.6461, 0.3363, 0.1765], ["O", 0.3521, 0.2466, 0.3839], ["Be", 0.1637, 0.6751, 0.2776], ["O", 0.4988, 0.1056, 0.8437], ["Hf", 0.1028, 0.9839, 0.5338], ["Be", 0.6486, 0.7131, 0.8007], ["O", 0.4849, 0.638, 0.3917], ["Be", 0.4012, 0.1843, 0.2713], ["Hf", 0.883, 0.7521, 0.8677], ["Hf", 0.1652, 0.7832, 0.7639], ["O", 0.8374, 0.418, 0.0738], ["O", 0.3256, 0.6292, 0.0491], ["O", 0.861, 0.6771, 0.3547], ["O", 0.833, 0.6917, 0.0412], ["Hf", 0.4824, 0.2914, 0.8799], ["O", 0.7924, 0.5784, 0.5616], ["O", 0.0097, 0.6633, 0.7097], ["Hf", 0.0021, 0.3119, 0.1395], ["O", 0.7668, 0.0349, 0.4461], ["O", 0.2727, 0.5597, 0.2554], ["O", 0.8181, 0.9111, 0.9686], ["O", 0.096, 0.2645, 0.433], ["Be", 0.838, 0.3743, 0.3498], ["O", 0.8487, 0.3058, 0.4761], ["O", 0.5253, 0.9313, 0.6908], ["O", 0.2839, 0.8056, 0.9023], ["O", 0.4982, 0.9538, 0.3797], ["O", 0.5837, 0.448, 0.5332], ["O", 0.1214, 0.4297, 0.982], ["O", 0.683, 0.798, 0.4781], ["Hf", 0.4093, 0.6443, 0.8728], ["O", 0.7757, 0.1183, 0.8289], ["O", 0.4866, 0.4481, 0.1655], ["O", 0.5731, 0.7505, 0.9254], ["O", 0.49, 0.8099, 0.1614], ["O", 0.5449, 0.6211, 0.7321]]}, "run_times": ["r²SCAN and HSE06 on the channel's crystal in our DFT code (8 atoms): 26 s on 16 vCPUs (Intel Xeon).", "melt, quench and vibrations of the glass with PET-MAD, 6 runs (98 atoms): 2,570 to 3,251 s each on 4 vCPUs (AMD EPYC).", "r²SCAN relaxation of the glass in our DFT code, 6 runs (98 atoms): 114 to 414 s each on 16 vCPUs (AMD EPYC, Intel Xeon).", "levels of the glass in our DFT code, once with HSE06 and twice with dielectric-dependent PBE0, 6 runs (98 atoms): 385 to 1,327 s each on 16 vCPUs (AMD EPYC, Intel Xeon).", "melt and quench of the insulator on the channel with PET-MAD, 10 runs (216 atoms): 940 to 1,894 s each on 16 vCPUs (AMD EPYC).", "r²SCAN relaxation of the stack in our DFT code, 10 runs (216 atoms): 102 to 387 s each on 16 vCPUs (AMD EPYC, Intel Xeon)."]}